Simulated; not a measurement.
{"formula": "NbOF3", "space_group": "Cmcm", "property": "refractive index and optical absorption", "method": {"name": "r²SCAN+rVV10 by independent particles, moved to HSE06's gap, without excitons, local fields, phonons or spin–orbit coupling", "program": "dft", "known_error": "In our tests on 54 crystals with direct gaps over 1.2 eV, it missed the refractive index measured below the gap by 3% on average, while Abbe numbers were about a quarter too high, and absorption near the edge was often only half the measured."}, "notes": ["Local fields would lower the index and the absorption most for light polarised perpendicular to its layers. In our tests on four layered semiconductors, that index less the one within the layers was 0.2 to 0.6 too high, so a large birefringence may be half the real one, and a small one many times too small or of the wrong sign.", "The onsets share the error of HSE06's gap. In our tests on 35 oxides of early transition metals to which it gave over 4 eV, HSE06's gap was always wider than the measured one, mostly an edge of absorption, by 1.0 eV on average.", "Coordinates of k are in the reciprocal axes of the conventional cell.", "The remaining notes are on the crystal's structure and ground state.", "In a wide-gap oxide of Ti, V, Nb, Ta, Mo or W, the gap in r²SCAN+rVV10 is typically 0 to 15% below the measured edge of absorption, by our tests."], "structure": {"cell": {"a": 8.184, "b": 5.575, "c": 5.615}, "sites": [["Nb", "4c", 0, 0.2236, 0.25], ["O", "4a", 0, 0, 0], ["F", "4b", 0, 0.5, 0], ["F", "8g", 0.224, 0.2902, 0.25]], "relaxed_in": "r²SCAN+rVV10", "starting_structure": "a calculated one from the Open Quantum Materials Database"}, "values": {"refractive_index_at_long_wavelengths": 1.85, "electronic_permittivity": 3.43, "refractive_index_at_589_nm": 1.9, "refractive_index_at_589_nm_by_polarisation": {"along a": 1.82, "along b": 1.86, "along c": 2.0}, "birefringence_at_long_wavelengths": 0.139, "birefringence_at_589_nm": 0.178, "abbe_number": 26, "onset_of_direct_absorption_at_1_per_μm_eV": 4.05, "onset_above_band_gap_eV": 0.0, "onset_of_direct_absorption_at_10_per_μm_eV": 4.8, "direct_absorption_at_589_nm_per_μm": 0, "efficiency_of_an_ideal_solar_cell_0.5_μm_thick_by_direct_absorption_percent": 0.0}, "ground_state": {"method": "r²SCAN+rVV10", "program": "dft", "energy_above_hull_meV_per_atom": 0, "magnetic_order": "none"}, "notes_on_the_results": {"notes": ["Every transition is moved up by 0.99 eV, which makes the least direct gap 4.04 eV, as in HSE06. That is also its band gap.", "The transition across r²SCAN+rVV10's least direct gap, at the zone-boundary point k = (1, 0, 0), is allowed: its Kane energy 2|p|²/m is 1.56 eV, as a mean over polarisations (0.00 along a, 0.00 along b and 4.7 along c).", "Some polarisation reaches 1 per μm at 4.04 eV, and at 5.35 eV all of them do, a spread of 1.30 eV. By axis, it is first reached at 5.35 eV along a, 5.22 eV along b and 4.04 eV along c.", "Up to 11 eV, the mean ε₂, smoothed, has 5 peaks, of which the lowest in energy and the most prominent are 1.3 at 5.2 eV, 5.1 at 6.4 eV, 4.9 at 7.1 eV and 3.6 at 10.7 eV.", "The mean indices, the absorption, its onsets and the efficiency are from n and k averaged over the three principal polarisations, whose permittivities are the eigenvalues of the complex tensor. The electronic permittivity is the mean of those eigenvalues in the static limit, and so needn't be the mean index squared."]}, "run_times": {"this_property": ["HSE06 single point (10 atoms, 48 k-points): 19 s on 16 vCPUs (AMD EPYC).", "r²SCAN+rVV10 single point with independent-particle optics, 2 runs (10 atoms, 128 k-points): 13 s (1 k-point for the optics, 26 empty bands) and 2.1 min (39 empty bands) on 4 vCPUs (AMD EPYC).", "Together these used 14 vCPU-minutes."]}}